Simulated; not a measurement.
{"formula": "Ba6As2PCl3", "space_group": "C2/m", "property": "spin–orbit splittings at the band edges", "method": {"name": "r²SCAN with spin–orbit coupling", "program": "dft", "known_error": "In our tests on 11 semiconductors with no atom heavier than tellurium, r²SCAN's split-off energies were typically 5% under the measured ones (in Carrier and Wei, arXiv:cond-mat/0403409), while its gaps are usually too narrow, and its spin splittings have had only one test against measurement (Sakano et al., arXiv:1205.3005)."}, "notes": ["The bands, and so the gap, were made self-consistent with spin–orbit coupling, with no atom moved.", "The crystal has an inversion, which with time reversal keeps every level twofold, so no band's spins are split.", "Coordinates of k are in the reciprocal axes of the conventional cell.", "The remaining notes are on the crystal's structure and ground state.", "The gap in r²SCAN+rVV10 is typically 20 to 30% too narrow, by our tests."], "structure": {"cell": {"a": 8.14, "b": 14.1, "c": 7.908, "beta": 110.07}, "sites": [["Ba", "4i", 0.2525, 0, 0.7706], ["Ba", "8j", 0.2413, 0.1645, 0.2303], ["As", "4g", 0, 0.3333, 0], ["P", "2a", 0, 0, 0], ["Cl", "2d", 0, 0.5, 0.5], ["Cl", "4h", 0, 0.1668, 0.5]], "relaxed_in": "r²SCAN+rVV10", "starting_structure": "a calculated one from the Alexandria database"}, "values": {"r²SCAN_gap_without_the_coupling_eV": 1.31, "r²SCAN_gap_with_the_coupling_eV": 1.3, "valence_top_at": "near k = (0.67, 0, −0.33)", "conduction_bottom_at": "zone-boundary point k = (0.5, 0.5, −0.5)", "valence_spin_splitting_meV": 0, "valence_spin_splitting_coefficient_α_eV_Å": 0, "conduction_spin_splitting_meV": 0, "conduction_spin_splitting_coefficient_α_eV_Å": 0}, "ground_state": {"method": "r²SCAN+rVV10", "program": "dft", "energy_above_hull_meV_per_atom": 0, "magnetic_order": "none"}, "notes_on_the_results": {"notes": ["Without the coupling, neither edge is a threefold level that lies clear of the other bands, so no split-off energy is given."]}, "run_times": {"this_property": ["r²SCAN single point, 2 runs (12 atoms): 9 s (3×3×3 k-mesh) and 41 s (96 k-points) on 4 vCPUs (Intel Xeon).", "r²SCAN single point with band energies, 2 runs (12 atoms, 3×3×3 k-mesh): 9 s (bands at 81 k-points) and 9 s (bands at 51 k-points) on 16 vCPUs.", "r²SCAN single point with band energies (12 atoms, 3×3×3 k-mesh, bands at 15 k-points): 19 s on 4 vCPUs (Intel Xeon).", "r²SCAN+SOC single point with band energies (12 atoms, 3×3×3 k-mesh, with a search for the band edges over many further k-points): 41 s on 16 vCPUs (Intel Xeon).", "Together these used 20 vCPU-minutes."]}}